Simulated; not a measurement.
{"property": "core-level binding energies and their shifts (XPS)", "surface": "bare RuAl(110)", "species": "AlMe2Cl (chlorodimethylaluminium), adsorbed whole. Its Al is bonded to 1 Al and 2 Ru of the surface; its Cl is bonded to 1 Ru of the surface; 1 of its C is bonded to 1 Ru of the surface.", "structure_from": "r²SCAN+rVV10 in our DFT code relaxed it, after a search with a learned potential. It's the lowest structure found in which the adsorbate stays whole, but the search also met a lower product of a reaction. In that functional it lies at -2.22 eV from the clean slab and the free adsorbate.", "series": ["Core levels after adsorption of the methylaluminium chlorides on bare RuAl(110), changing the number of Cl", "Core levels after adsorption of compounds of Al on bare RuAl(110), changing the ligands", "Core levels after adsorption of AlMe2Cl on bare silicides and aluminides, changing the compound"], "slab": "The slab was cut from the bulk crystal, with 4 atomic layers. The lowest 2 are held at the bulk's places. Here its cell has 32 Ru, 33 Al, 2 C, 6 H and Cl in all, on 1.00 nm², which makes 1.00 of the added species per nm².", "definition": "A binding energy is the energy that takes one electron out of that atom's core shell, with the other electrons relaxed and the nuclei held, as in the main line of an X-ray photoelectron spectrum (XPS). It counts from the Fermi level. For a shift from a gas, the clean face's work function is added. A shift is this line less the other, so that a positive one is a higher binding energy. Its initial-state part is the change in the depth of the shell's Kohn–Sham level without a hole, and its final-state part is the rest, which is negative where the hole is better screened. Satellites, multiplets and vibrations are left out.", "method": "Plane-wave PAW DFT in VASP 6.6.1, in r²SCAN, RPBE and PBEsol, all on that one structure, with a cutoff of 450 eV, real-space projectors, Gaussian smearing of 0.15 eV, a Γ-centred 3×3 mesh, and the Coulomb kernel cut off across the vacuum. The PAW files are Ru, Al_GW, C, H and Cl_GW. Each energy is the difference of two self-consistent total energies, with and without the hole (ΔSCF). The hole is spherical and has no spin, and the rest of the core is frozen. The runs have no spin. The electron goes to the Fermi level. Our own classical correction, for a charge and its mirror image with the calculated dipole, takes out the repulsion of the hole's periodic images. Charges are Bader's, from critic2, and count the hole's own. They're only a rough guide to a shift, since a hole makes its atom's basin swell, and the border between two atoms of one element moves easily. So a species' gain of Bader electrons overstates what the hole draws from the slab, most of all where its atom is bonded to the surface. A bond here is a distance within about 0.4 Å of the sum of two covalent radii.", "scale": "The calculation gives only differences, so each functional is made to match one measured line of each element, which no shift depends on: Al 2p3/2 at 72.7 eV from the Fermi level in aluminium (as given by Preobrajenski et al., 2021); Cl 2p3/2 at 207.39 eV in HCl gas (as given by Beach, 1985); C 1s at 290.84 eV in CH4 gas (as given by Wang and Chong, 2025); Ru 3d5/2 at 280 eV from the Fermi level in ruthenium (as given by the X-Ray Data Booklet).", "known_errors": "Our lab check was on faces of metals, clean and with atoms or small molecules. r²SCAN missed 19 measured shifts of the substrate's own top atoms by 0.07 eV on average, or 20% of their mean size (RPBE by 0.06 eV and PBEsol by 0.06 eV), and by 0.1 at most, and had the right sign in 15 of the 15 of 0.2 eV or more. It missed 34 binding energies by 0.20 eV on average, or 0.05% (RPBE by 0.26 eV and PBEsol by 0.27 eV), and by 0.7 at most. In a change of those from one species or surface to another it missed by 0.29 eV, or 23% of the changes' mean size. That met our own marks. It had no case like this one, with such a species on this sort of substrate, so these values' errors may be larger. The scale of Al and Ru is set in a metallic crystal, and carries over to other materials less well. On such scales r²SCAN's binding energies of gases were off from measurements by -0.1 to +0.1 eV for Sn, -1.2 to -0.3 eV for Ti, -1.1 to -0.3 eV for Cr, +0.3 to +0.4 eV for Fe and +0.2 to +0.9 eV for Co (at most 0.3%), and no other element was tested. A distance between such a line and another element's has that error too, and shifts between like compounds should be surer. On the molecules by which we chose the PAW files, r²SCAN's shifts differed on average from those of all-electron PySCF, whose whole core relaxes, by 0.15 eV for Al (6%; 6 molecules; 0.09 eV in the final-state part alone), 0.09 eV for Cl (3%; 7 molecules; 0.03 eV in the final-state part alone), 0.05 eV for C (1%; 10 molecules; 0.03 eV in the final-state part alone) and 0.34 eV for Ru (5%; 3 molecules; 0.07 eV in the final-state part alone). In tests on Al, Cu or Ru, a line moved by 0.02 eV on average and 0.07 at most with the holes twice as far apart, at the same coverage (6 holes, in PBEsol); by 0.01 eV on average and 0.02 at most with a finer k-mesh (6 holes, in PBEsol); by 0.04 eV on average and 0.14 at most with a cutoff of 600 eV and exact projectors (6 holes, in r²SCAN). At the top of a tall species the holes' distance moved one by 0.11 eV. No thicker slab of a metal was tested. No shift of a surface species from a free molecule was checked against measurements, and such a one also has the error of the face's vacuum level. The lines are for this coverage, and include the field of the species in the other cells. In three PBEsol tests outside metals, a quarter of the coverage moved a line by 0.14 to 0.37 eV, or 14 to 27% of the species' change to the vacuum level. A line also depends on its structure: bonds 0.02 Å shorter moved one molecule's Hf 4f by 0.22 eV.", "substrate": {"about": "Its own lines are of a hole in a supercell of 128 atoms of the bulk crystal, at the slab's calculated lattice. The scales' crystals have lattices of their own, so even a pure metal's line can differ a little from the one that sets its scale.", "binding_energy_eV": {"Ru 3d5/2": {"r²SCAN": 278.67, "RPBE": 278.71, "PBEsol": 278.68}, "Al 2p3/2": {"r²SCAN": 71.62, "RPBE": 71.71, "PBEsol": 71.67}}, "clean_face's_work_function_eV": {"r²SCAN": 4.75, "RPBE": 4.58, "PBEsol": 4.8}, "work_function_with_the_species_in_r²SCAN_eV": 4.62}, "lines": [{"line": "Al 2p3/2", "atom": "Al1", "which_is": "Al in AlMe2Cl, bonded to 2 C and Cl, and to 2 Ru and Al of the surface", "atoms_like_it_with_itself": 1, "bond_lengths_ang": {"C": [1.96, 2.1], "Cl": [2.24], "surface Ru": [2.51, 2.69], "surface Al": [2.7]}, "height_over_the_clean_face's_outermost_heavy_atom_ang": 2.2, "binding_energy_eV": {"r²SCAN": 72.94, "RPBE": 72.96, "PBEsol": 72.89}, "shifts": [{"from": "the substrate's own line", "eV": {"r²SCAN": 1.32, "RPBE": 1.25, "PBEsol": 1.22}, "initial-state_part_in_r²SCAN_eV": 0.81, "final-state_part_in_r²SCAN_eV": 0.51}, {"from": "free AlMe2Cl's Al bonded to 2 C and Cl", "eV": {"r²SCAN": -2.77, "RPBE": -2.8, "PBEsol": -2.68}, "initial-state_part_in_r²SCAN_eV": 0.04, "final-state_part_in_r²SCAN_eV": -2.81}], "in_r²SCAN": {"bader_charge_without_and_with_the_hole_e": [2.15, 1.51], "species'_gain_of_bader_electrons_with_the_hole": 1.3, "correction_for_the_hole's_images_already_included_eV": -0.02}}, {"line": "Cl 2p3/2", "atom": "Cl2", "which_is": "Cl in AlMe2Cl, bonded to Al, and to Ru of the surface", "atoms_like_it_with_itself": 1, "bond_lengths_ang": {"Al": [2.24], "surface Ru": [2.56]}, "height_over_the_clean_face's_outermost_heavy_atom_ang": 2.6, "binding_energy_eV": {"r²SCAN": 198.73, "RPBE": 198.77, "PBEsol": 198.8}, "shifts": [{"from": "free AlMe2Cl's Cl bonded to Al", "eV": {"r²SCAN": -1.88, "RPBE": -1.93, "PBEsol": -1.77}, "initial-state_part_in_r²SCAN_eV": 0.94, "final-state_part_in_r²SCAN_eV": -2.82}], "in_r²SCAN": {"bader_charge_without_and_with_the_hole_e": [-0.74, -0.1], "species'_gain_of_bader_electrons_with_the_hole": 0.53, "correction_for_the_hole's_images_already_included_eV": -0.04}}, {"line": "C 1s", "atom": "C3", "which_is": "C in AlMe2Cl, bonded to 3 H and Al, and to Ru of the surface", "atoms_like_it_with_itself": 1, "bond_lengths_ang": {"H": [1.09, 1.09, 1.12], "Al": [2.1], "surface Ru": [2.35]}, "height_over_the_clean_face's_outermost_heavy_atom_ang": 2.5, "binding_energy_eV": {"r²SCAN": 283.73, "RPBE": 283.81, "PBEsol": 283.85}, "shifts": [{"from": "free AlMe2Cl's C bonded to 3 H and Al", "eV": {"r²SCAN": -1.43, "RPBE": -1.5, "PBEsol": -1.34}, "initial-state_part_in_r²SCAN_eV": 1.32, "final-state_part_in_r²SCAN_eV": -2.75}], "in_r²SCAN": {"bader_charge_without_and_with_the_hole_e": [-0.6, -1.3], "species'_gain_of_bader_electrons_with_the_hole": 0.57, "correction_for_the_hole's_images_already_included_eV": -0.04}}, {"line": "C 1s", "atom": "C4", "which_is": "C in AlMe2Cl, bonded to 3 H and Al", "atoms_like_it_with_itself": 1, "bond_lengths_ang": {"H": [1.09, 1.09, 1.1], "Al": [1.96]}, "height_over_the_clean_face's_outermost_heavy_atom_ang": 3.4, "binding_energy_eV": {"r²SCAN": 283.04, "RPBE": 283.13, "PBEsol": 283.14}, "shifts": [{"from": "free AlMe2Cl's C bonded to 3 H and Al", "eV": {"r²SCAN": -2.12, "RPBE": -2.17, "PBEsol": -2.06}, "initial-state_part_in_r²SCAN_eV": -0.11, "final-state_part_in_r²SCAN_eV": -2.01}], "in_r²SCAN": {"bader_charge_without_and_with_the_hole_e": [-0.73, -1.37], "species'_gain_of_bader_electrons_with_the_hole": 0.56, "correction_for_the_hole's_images_already_included_eV": -0.13}}, {"line": "Ru 3d5/2", "atom": "Ru5", "which_is": "surface Ru bonded to 6 Al and 4 Ru, and to C and Al of the species", "atoms_like_it_with_itself": 1, "bond_lengths_ang": {"Al": [2.57, 2.58, 2.59, 2.62, 2.7, 2.72], "Ru": [2.93, 3.09, 3.12, 3.12], "species C": [2.35], "species Al": [2.51]}, "height_over_the_clean_face's_outermost_heavy_atom_ang": 0.2, "binding_energy_eV": {"r²SCAN": 278.92, "RPBE": 278.94, "PBEsol": 278.91}, "shifts": [{"from": "the substrate's own line", "eV": {"r²SCAN": 0.26, "RPBE": 0.23, "PBEsol": 0.23}, "initial-state_part_in_r²SCAN_eV": 0.28, "final-state_part_in_r²SCAN_eV": -0.02}], "in_r²SCAN": {"bader_charge_without_and_with_the_hole_e": [-1.86, -1.6], "correction_for_the_hole's_images_already_included_eV": 0.0}}, {"line": "Al 2p3/2", "atom": "Al6", "which_is": "surface Al bonded to 6 Ru and 4 Al, and to Al of the species", "atoms_like_it_with_itself": 1, "bond_lengths_ang": {"Ru": [2.5, 2.51, 2.59, 2.59, 2.61, 2.62], "Al": [2.84, 2.92, 2.97, 2.99], "species Al": [2.7]}, "height_over_the_clean_face's_outermost_heavy_atom_ang": -0.1, "binding_energy_eV": {"r²SCAN": 71.73, "RPBE": 71.83, "PBEsol": 71.83}, "shifts": [{"from": "the substrate's own line", "eV": {"r²SCAN": 0.11, "RPBE": 0.13, "PBEsol": 0.16}, "initial-state_part_in_r²SCAN_eV": 0.28, "final-state_part_in_r²SCAN_eV": -0.17}], "in_r²SCAN": {"bader_charge_without_and_with_the_hole_e": [1.77, 0.16], "correction_for_the_hole's_images_already_included_eV": 0.0}}, {"line": "Ru 3d5/2", "atom": "Ru7", "which_is": "surface Ru bonded to 6 Al and 4 Ru, and to Cl and Al of the species", "atoms_like_it_with_itself": 1, "bond_lengths_ang": {"Al": [2.56, 2.59, 2.61, 2.61, 2.63, 2.66], "Ru": [2.91, 3.05, 3.07, 3.09], "species Cl": [2.56], "species Al": [2.69]}, "height_over_the_clean_face's_outermost_heavy_atom_ang": 0.1, "binding_energy_eV": {"r²SCAN": 278.79, "RPBE": 278.81, "PBEsol": 278.8}, "shifts": [{"from": "the substrate's own line", "eV": {"r²SCAN": 0.12, "RPBE": 0.11, "PBEsol": 0.12}, "initial-state_part_in_r²SCAN_eV": 0.19, "final-state_part_in_r²SCAN_eV": -0.07}], "in_r²SCAN": {"bader_charge_without_and_with_the_hole_e": [-1.71, -1.51], "correction_for_the_hole's_images_already_included_eV": 0.0}}], "agreement_of_the_functionals": {"shifts_whose_sign_they_agree_on": 8, "shifts_whose_sign_they_disagree_on": 0, "their_mean_span": "0.09 eV, or 7% of the shifts' mean size"}, "clean_face's_top_atoms'_binding_energies_in_r²SCAN_eV": ["Ru bonded to 6 Al and 4 Ru, 0.0 Å deep: 278.53", "Al bonded to 6 Ru and 4 Al, 0.0 Å deep: 71.71", "Al bonded to 8 Ru and 6 Al, 2.1 Å deep: 71.68", "Ru bonded to 8 Al and 6 Ru, 2.1 Å deep: 278.81"], "structure": {"about": "In Å, with z along the outward normal. The atoms with lines are numbered, and the rest of the species and the slab's nearest atoms follow.", "cell_ang": [[11.907, 0.0, 0.0], [-5.954, 8.42, 0.0], [0.0, 0.0, 21.0]], "atoms": ["Al1 0.00 0.00 0.00", "Cl2 1.83 -1.20 0.45", "C3 -1.81 -1.01 0.34", "C4 0.01 1.55 1.20", "Ru5 -1.44 -0.63 -1.95", "Al6 0.10 1.46 -2.27", "Ru7 1.66 -0.61 -2.03", "H 0.92 2.15 1.06", "H -0.02 1.24 2.25", "H -0.85 2.20 1.02", "H -2.54 -0.29 0.70", "H -1.12 -1.18 1.20", "H -2.28 -1.99 0.28", "Ru -1.39 1.46 -4.27", "Ru 1.60 1.46 -4.27", "Al 3.09 1.50 -2.19", "Al -2.87 1.49 -2.18", "Al 0.09 -2.70 -2.20", "Ru -1.37 3.59 -2.19", "Ru 1.58 3.58 -2.18", "Al 3.08 -2.77 -2.19", "Al -2.88 -2.77 -2.21", "Al 3.08 -0.63 -4.25", "Al 0.11 -0.63 -4.19", "Al -2.85 -0.63 -4.25", "Ru 4.57 -0.64 -2.17", "Al 0.11 3.57 -4.28", "Ru -4.36 -0.64 -2.20", "Ru 1.59 -2.73 -4.26", "Ru -1.38 -2.73 -4.27"]}, "run_times": ["the ground state of a slab in VASP, in PBEsol and then RPBE and then r²SCAN (74 atoms): 617 s on 16 vCPUs (Intel Xeon).", "a core hole of a slab in VASP, in PBEsol and then RPBE and then r²SCAN, 7 runs (74 atoms): 788 to 1,297 s each on 16 vCPUs (AMD EPYC, Intel Xeon)."]}